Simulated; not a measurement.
{"formula": "AgTiTe3", "space_group": "P2_1/m", "property": "band gap", "method": {"name": "HSE06, without phonons or spin–orbit coupling, but for the values that name the coupling", "program": "dft", "known_error": "In our tests HSE06 closed several narrow gaps, of up to 0.3 eV, and an optical one of 0.75 eV. A zero can also be false where the real crystal has a lower symmetry."}, "notes": ["The calculation keeps the crystal's symmetry, so it could miss a gap that needs orbitals or charges to order, or atoms to pair."], "caution": "The crystal's structure or ground state is in some doubt; see the notes after the results.", "values": {"band_gap_eV": 0.0, "band_gap_with_spin_orbit_eV": 0.0}, "structure": {"cell": {"a": 7.46, "b": 3.894, "c": 9.534, "beta": 88.06}, "sites": [["Ag", "2e", 0.1046, 0.25, 0.4138], ["Ti", "2e", 0.4178, 0.25, 0.8463], ["Te", "2e", 0.1015, 0.25, 0.7091], ["Te", "2e", 0.4611, 0.25, 0.335], ["Te", "2e", 0.7382, 0.25, 0.9794]], "relaxed_in": "r²SCAN+rVV10", "starting_structure": "a calculated one from the Alexandria database"}, "ground_state": {"method": "r²SCAN+rVV10", "program": "dft", "energy_above_hull_meV_per_atom": 86, "band_gap_eV": 0.0, "band_gap_with_spin_orbit_eV": 0.0, "magnetic_order": "none"}, "notes_on_the_results": {"notes": ["When HSE06 is made self-consistent with spin–orbit coupling, there is still no gap.", "The remaining notes are on the crystal's structure and ground state.", "The crystal's relaxation moved far from the starting structure."]}, "run_times": {"this_property": ["HSE06 single point with band energies (10 atoms, 72 k-points, bands at 10 k-points): 49 s on 16 vCPUs (Intel Xeon).", "HSE06 single point (10 atoms, 72 k-points): 31 s on 16 vCPUs (Intel Xeon).", "r²SCAN+SOC single point with band energies (10 atoms, 108 k-points, with a search for the band edges over many further k-points): 44 s on 16 vCPUs (Intel Xeon).", "HSE06+SOC single point with band energies (10 atoms, 72 k-points, bands at 3 k-points): 6.0 min on 32 vCPUs (Intel Xeon).", "r²SCAN single point (10 atoms, 36 k-points): 8 s on 4 vCPUs (Intel Xeon).", "r²SCAN single point (10 atoms, 320 k-points): 17 s on 16 vCPUs (Intel Xeon).", "r²SCAN single point with band energies (10 atoms, 168 k-points, bands at 226 k-points): 23 s on 16 vCPUs (Intel Xeon).", "Together these used 4.0 vCPU-hours."]}}